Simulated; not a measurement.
{"series": "exchange with a surface group, as the crystal changes (reaction: NH₃(g) + H* → NH₂* + H₂(g); face: (10-10); cover of the other sites: none; other atom's group: H)", "what_changes": "the crystal", "about": "These values are gathered from the members' own records, and the series may have further members that aren't given here. A pair of members is compared in the methods that have both. The methods disagree on it if two put it in opposite orders, each by more than any stated margin, and it's otherwise too close to tell if one is within that margin. Signs are counted likewise. A percentage is null where the mean size is within the margin. Agreement between methods doesn't show that they're right.", "quantities": [{"quantity": "the barrier from the lowest earlier minimum on the surface to the saddle, in eV", "methods_and_checks": ["Plane-wave PAW DFT on slabs in the DFT code, with no zero-point terms. A learned potential proposed the structures, r²SCAN+rVV10 converged them, and any other method is a single point on those. This sort of step hasn't been checked against measurements. Where 17 of our saddles' energies from the gas were set against experiments, mostly for small molecules on silicon and metals, r²SCAN+rVV10 was off by 0.38 eV on average (70% of their mean size), and too low in 16. On the same structures the error was 0.30 eV (55%) in rev-vdW-DF2, 0.28 eV (51%) in RPBE. RPBE has no dispersion term, so can put a state that dispersion binds, as it does a large adsorbed molecule, far too high. The methods' agreement is therefore also counted without it."], "members": [{"member": "AlN, at a surface Al atom", "note": "Only a later part of the step has a saddle."}, {"member": "GaN, at a surface Ga atom", "r²SCAN+rVV10": 1.87, "HSE06-D3(BJ)": 1.94, "rev-vdW-DF2": 1.75, "RPBE": 1.67, "ωB97M-V": 1.9}, {"member": "InN, at a surface In atom", "note": "Its own record lists a doubt.", "r²SCAN+rVV10": 1.71, "HSE06-D3(BJ)": 1.81, "rev-vdW-DF2": 1.62, "RPBE": 1.54}], "agreement": {"margin": 0.03, "all methods but RPBE": {"on_each_member's_sign": {"agree": 2, "disagree": 0}, "on_each_pair's_order": {"agree": 1, "disagree": 0}}, "all methods": {"on_each_member's_sign": {"agree": 2, "disagree": 0}, "on_each_pair's_order": {"agree": 1, "disagree": 0}}, "HSE06-D3(BJ) against r²SCAN+rVV10": {"on_each_member's_sign": {"agree": 2, "disagree": 0}, "on_each_pair's_order": {"agree": 1, "disagree": 0}, "mean_difference": 0.085, "mean_absolute_difference_as_percent_of_the_mean_size": 4.7, "mean_absolute_difference_in_changes_between_members_as_percent_of_their_mean_size": 18.8}, "rev-vdW-DF2 against r²SCAN+rVV10": {"on_each_member's_sign": {"agree": 2, "disagree": 0}, "on_each_pair's_order": {"agree": 1, "disagree": 0}, "mean_difference": -0.105, "mean_absolute_difference_as_percent_of_the_mean_size": 5.9, "mean_absolute_difference_in_changes_between_members_as_percent_of_their_mean_size": 18.8}, "RPBE against r²SCAN+rVV10": {"on_each_member's_sign": {"agree": 2, "disagree": 0}, "on_each_pair's_order": {"agree": 1, "disagree": 0}, "mean_difference": -0.185, "mean_absolute_difference_as_percent_of_the_mean_size": 10.3, "mean_absolute_difference_in_changes_between_members_as_percent_of_their_mean_size": 18.8}}}, {"quantity": "the largest rise on the whole way from the reactants to the products, any desorption included, in eV", "methods_and_checks": ["Plane-wave PAW DFT on slabs in the DFT code, with no zero-point terms. A learned potential proposed the structures, r²SCAN+rVV10 converged them, and any other method is a single point on those. This sort of step hasn't been checked against measurements. Where 17 of our saddles' energies from the gas were set against experiments, mostly for small molecules on silicon and metals, r²SCAN+rVV10 was off by 0.38 eV on average (70% of their mean size), and too low in 16. On the same structures the error was 0.30 eV (55%) in rev-vdW-DF2, 0.28 eV (51%) in RPBE. RPBE has no dispersion term, so can put a state that dispersion binds, as it does a large adsorbed molecule, far too high. The methods' agreement is therefore also counted without it."], "members": [{"member": "AlN, at a surface Al atom", "note": "Only a later part of the step has a saddle."}, {"member": "GaN, at a surface Ga atom", "r²SCAN+rVV10": 1.87, "HSE06-D3(BJ)": 1.94, "rev-vdW-DF2": 1.75, "RPBE": 1.67, "ωB97M-V": 1.9}, {"member": "InN, at a surface In atom", "note": "Its own record lists a doubt.", "r²SCAN+rVV10": 1.71, "HSE06-D3(BJ)": 1.81, "rev-vdW-DF2": 1.62, "RPBE": 1.54}], "agreement": {"margin": 0.03, "all methods but RPBE": {"on_each_member's_sign": {"agree": 2, "disagree": 0}, "on_each_pair's_order": {"agree": 1, "disagree": 0}}, "all methods": {"on_each_member's_sign": {"agree": 2, "disagree": 0}, "on_each_pair's_order": {"agree": 1, "disagree": 0}}, "HSE06-D3(BJ) against r²SCAN+rVV10": {"on_each_member's_sign": {"agree": 2, "disagree": 0}, "on_each_pair's_order": {"agree": 1, "disagree": 0}, "mean_difference": 0.085, "mean_absolute_difference_as_percent_of_the_mean_size": 4.7, "mean_absolute_difference_in_changes_between_members_as_percent_of_their_mean_size": 18.8}, "rev-vdW-DF2 against r²SCAN+rVV10": {"on_each_member's_sign": {"agree": 2, "disagree": 0}, "on_each_pair's_order": {"agree": 1, "disagree": 0}, "mean_difference": -0.105, "mean_absolute_difference_as_percent_of_the_mean_size": 5.9, "mean_absolute_difference_in_changes_between_members_as_percent_of_their_mean_size": 18.8}, "RPBE against r²SCAN+rVV10": {"on_each_member's_sign": {"agree": 2, "disagree": 0}, "on_each_pair's_order": {"agree": 1, "disagree": 0}, "mean_difference": -0.185, "mean_absolute_difference_as_percent_of_the_mean_size": 10.3, "mean_absolute_difference_in_changes_between_members_as_percent_of_their_mean_size": 18.8}}}, {"quantity": "the saddle's energy from the gas, in eV", "methods_and_checks": ["Plane-wave PAW DFT on slabs in the DFT code, with no zero-point terms. A learned potential proposed the structures, r²SCAN+rVV10 converged them, and any other method is a single point on those. This sort of step hasn't been checked against measurements. Where 17 of our saddles' energies from the gas were set against experiments, mostly for small molecules on silicon and metals, r²SCAN+rVV10 was off by 0.38 eV on average (70% of their mean size), and too low in 16. On the same structures the error was 0.30 eV (55%) in rev-vdW-DF2, 0.28 eV (51%) in RPBE. RPBE has no dispersion term, so can put a state that dispersion binds, as it does a large adsorbed molecule, far too high. The methods' agreement is therefore also counted without it."], "members": [{"member": "AlN, at a surface Al atom", "note": "Only a later part of the step has a saddle."}, {"member": "GaN, at a surface Ga atom", "r²SCAN+rVV10": 0.14, "HSE06-D3(BJ)": 0.22, "rev-vdW-DF2": 0.18, "RPBE": 0.59, "ωB97M-V": 0.2}, {"member": "InN, at a surface In atom", "note": "Its own record lists a doubt.", "r²SCAN+rVV10": 0.17, "HSE06-D3(BJ)": 0.28, "rev-vdW-DF2": 0.23, "RPBE": 0.6}], "agreement": {"margin": 0.03, "all methods but RPBE": {"on_each_member's_sign": {"agree": 2, "disagree": 0}, "on_each_pair's_order": {"agree": 0, "disagree": 0, "too_close_to_tell": 1}}, "all methods": {"on_each_member's_sign": {"agree": 2, "disagree": 0}, "on_each_pair's_order": {"agree": 0, "disagree": 0, "too_close_to_tell": 1}}, "HSE06-D3(BJ) against r²SCAN+rVV10": {"on_each_member's_sign": {"agree": 2, "disagree": 0}, "on_each_pair's_order": {"agree": 0, "disagree": 0, "too_close_to_tell": 1}, "mean_difference": 0.095, "mean_absolute_difference_as_percent_of_the_mean_size": 61.3, "mean_absolute_difference_in_changes_between_members_as_percent_of_their_mean_size": null}, "rev-vdW-DF2 against r²SCAN+rVV10": {"on_each_member's_sign": {"agree": 2, "disagree": 0}, "on_each_pair's_order": {"agree": 0, "disagree": 0, "too_close_to_tell": 1}, "mean_difference": 0.05, "mean_absolute_difference_as_percent_of_the_mean_size": 32.3, "mean_absolute_difference_in_changes_between_members_as_percent_of_their_mean_size": null}, "RPBE against r²SCAN+rVV10": {"on_each_member's_sign": {"agree": 2, "disagree": 0}, "on_each_pair's_order": {"agree": 0, "disagree": 0, "too_close_to_tell": 1}, "mean_difference": 0.44, "mean_absolute_difference_as_percent_of_the_mean_size": 283.9, "mean_absolute_difference_in_changes_between_members_as_percent_of_their_mean_size": null}}}, {"quantity": "the adsorption energy, in eV", "methods_and_checks": ["Plane-wave PAW DFT on slabs in the DFT code, with no zero-point terms. A learned potential proposed the structures, r²SCAN+rVV10 converged them, and any other method is a single point on those. This sort of step hasn't been checked against measurements. Where 17 of our saddles' energies from the gas were set against experiments, mostly for small molecules on silicon and metals, r²SCAN+rVV10 was off by 0.38 eV on average (70% of their mean size), and too low in 16. On the same structures the error was 0.30 eV (55%) in rev-vdW-DF2, 0.28 eV (51%) in RPBE. RPBE has no dispersion term, so can put a state that dispersion binds, as it does a large adsorbed molecule, far too high. The methods' agreement is therefore also counted without it."], "members": [{"member": "AlN, at a surface Al atom", "note": "Its own record lists a doubt. Its path starts with one bond already parted, for which no saddle was located.", "r²SCAN+rVV10": -2.1, "HSE06-D3(BJ)": -2.12, "rev-vdW-DF2": -1.96, "RPBE": -1.49, "ωB97M-V": -2.05}, {"member": "GaN, at a surface Ga atom", "r²SCAN+rVV10": -1.73, "HSE06-D3(BJ)": -1.72, "rev-vdW-DF2": -1.57, "RPBE": -1.08, "ωB97M-V": -1.7}, {"member": "InN, at a surface In atom", "note": "Its own record lists a doubt.", "r²SCAN+rVV10": -1.54, "HSE06-D3(BJ)": -1.53, "rev-vdW-DF2": -1.39, "RPBE": -0.94}], "agreement": {"margin": 0.03, "all methods but RPBE": {"on_each_member's_sign": {"agree": 3, "disagree": 0}, "on_each_pair's_order": {"agree": 3, "disagree": 0}}, "all methods": {"on_each_member's_sign": {"agree": 3, "disagree": 0}, "on_each_pair's_order": {"agree": 3, "disagree": 0}}, "HSE06-D3(BJ) against r²SCAN+rVV10": {"on_each_member's_sign": {"agree": 3, "disagree": 0}, "on_each_pair's_order": {"agree": 3, "disagree": 0}, "mean_difference": 0.0, "mean_absolute_difference_as_percent_of_the_mean_size": 0.7, "mean_absolute_difference_in_changes_between_members_as_percent_of_their_mean_size": 5.4}, "rev-vdW-DF2 against r²SCAN+rVV10": {"on_each_member's_sign": {"agree": 3, "disagree": 0}, "on_each_pair's_order": {"agree": 3, "disagree": 0}, "mean_difference": 0.15, "mean_absolute_difference_as_percent_of_the_mean_size": 8.4, "mean_absolute_difference_in_changes_between_members_as_percent_of_their_mean_size": 3.6}, "ωB97M-V against r²SCAN+rVV10": {"on_each_member's_sign": {"agree": 2, "disagree": 0}, "on_each_pair's_order": {"agree": 1, "disagree": 0}, "mean_difference": 0.04, "mean_absolute_difference_as_percent_of_the_mean_size": 2.1, "mean_absolute_difference_in_changes_between_members_as_percent_of_their_mean_size": 5.4}, "RPBE against r²SCAN+rVV10": {"on_each_member's_sign": {"agree": 3, "disagree": 0}, "on_each_pair's_order": {"agree": 3, "disagree": 0}, "mean_difference": 0.62, "mean_absolute_difference_as_percent_of_the_mean_size": 34.6, "mean_absolute_difference_in_changes_between_members_as_percent_of_their_mean_size": 8.9}}}, {"quantity": "the reaction energy, in eV", "methods_and_checks": ["Plane-wave PAW DFT on slabs in the DFT code, with no zero-point terms. A learned potential proposed the structures, r²SCAN+rVV10 converged them, and any other method is a single point on those. This sort of step hasn't been checked against measurements. Where 17 of our saddles' energies from the gas were set against experiments, mostly for small molecules on silicon and metals, r²SCAN+rVV10 was off by 0.38 eV on average (70% of their mean size), and too low in 16. On the same structures the error was 0.30 eV (55%) in rev-vdW-DF2, 0.28 eV (51%) in RPBE. RPBE has no dispersion term, so can put a state that dispersion binds, as it does a large adsorbed molecule, far too high. The methods' agreement is therefore also counted without it."], "members": [{"member": "AlN, at a surface Al atom", "note": "Its own record lists a doubt.", "r²SCAN+rVV10": -1.04, "HSE06-D3(BJ)": -0.93, "rev-vdW-DF2": -1.02, "RPBE": -0.76, "ωB97M-V": -0.98}, {"member": "GaN, at a surface Ga atom", "r²SCAN+rVV10": -0.26, "HSE06-D3(BJ)": -0.14, "rev-vdW-DF2": -0.27, "RPBE": 0.0, "ωB97M-V": -0.18}, {"member": "InN, at a surface In atom", "note": "Its own record lists a doubt.", "r²SCAN+rVV10": -0.33, "HSE06-D3(BJ)": -0.14, "rev-vdW-DF2": -0.32, "RPBE": -0.06}], "agreement": {"margin": 0.03, "all methods but RPBE": {"on_each_member's_sign": {"agree": 3, "disagree": 0}, "on_each_pair's_order": {"agree": 2, "disagree": 0, "too_close_to_tell": 1}}, "all methods": {"on_each_member's_sign": {"agree": 2, "disagree": 0, "too_close_to_tell": 1}, "on_each_pair's_order": {"agree": 2, "disagree": 0, "too_close_to_tell": 1}}, "HSE06-D3(BJ) against r²SCAN+rVV10": {"on_each_member's_sign": {"agree": 3, "disagree": 0}, "on_each_pair's_order": {"agree": 2, "disagree": 0, "too_close_to_tell": 1}, "mean_difference": 0.14, "mean_absolute_difference_as_percent_of_the_mean_size": 25.8, "mean_absolute_difference_in_changes_between_members_as_percent_of_their_mean_size": 10.3}, "rev-vdW-DF2 against r²SCAN+rVV10": {"on_each_member's_sign": {"agree": 3, "disagree": 0}, "on_each_pair's_order": {"agree": 3, "disagree": 0}, "mean_difference": 0.00667, "mean_absolute_difference_as_percent_of_the_mean_size": 2.5, "mean_absolute_difference_in_changes_between_members_as_percent_of_their_mean_size": 3.8}, "ωB97M-V against r²SCAN+rVV10": {"on_each_member's_sign": {"agree": 2, "disagree": 0}, "on_each_pair's_order": {"agree": 1, "disagree": 0}, "mean_difference": 0.07, "mean_absolute_difference_as_percent_of_the_mean_size": 10.8, "mean_absolute_difference_in_changes_between_members_as_percent_of_their_mean_size": 2.6}, "RPBE against r²SCAN+rVV10": {"on_each_member's_sign": {"agree": 2, "disagree": 0, "too_close_to_tell": 1}, "on_each_pair's_order": {"agree": 3, "disagree": 0}, "mean_difference": 0.27, "mean_absolute_difference_as_percent_of_the_mean_size": 49.7, "mean_absolute_difference_in_changes_between_members_as_percent_of_their_mean_size": 2.6}}}]}